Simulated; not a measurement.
{"formula": "MgIn2", "space_group": "Cmcm", "property": "relaxed structure and formation energy", "method": {"name": "r²SCAN", "program": "dft", "known_error": "On alloys and other crystals with few anions or none in our tests, it missed measured formation enthalpies by 0.05 eV per atom and volumes by 1.5% on average. Its competing phases and elements may have used any of our builds. Put on one zero, their energies agreed within 0.13 meV per atom in nine of ten, but about one magnetic run in fifty ended in another state."}, "notes": ["A learned potential took the relaxation's first steps, and DFT finished it. No distortion of lower symmetry was looked for, except any that an order of spins or orbitals brings, so the crystal may be unstable against one.", "The hull is built from a list of measured and predicted phases of these elements, in the same method. Most of those were relaxed by a learned potential and then loosely by DFT, which in a few left the potential's cell as it was.", "The states at the Fermi level are averaged over about 0.1 eV.", "A label such as In1 counts that element's sites, in the structure's order.", "The formation energy is relative to hcp Mg and tetragonal In."], "structure": {"cell": {"a": 3.529, "b": 15.797, "c": 5.224}, "sites": [["Mg", "4c", 0, 0.1068, 0.25], ["In", "4c", 0, 0.4419, 0.25], ["In", "4c", 0, 0.7724, 0.25]], "relaxed_in": "r²SCAN", "before_relaxation": {"source": "a calculated one from the Alexandria database", "space_group": "Cmcm", "cell": {"a": 3.342, "b": 17.4, "c": 5.151}, "sites": [["Mg", "4c", 0, 0.1093, 0.25], ["In", "4c", 0, 0.4441, 0.25], ["In", "4c", 0, 0.7767, 0.25]]}}, "values": {"formation_energy_eV_per_atom": -0.056, "energy_above_hull_meV_per_atom": 49, "cohesive_energy_eV_per_atom": 2.23, "band_gap_eV": 0.0, "states_at_fermi_level_per_eV_per_atom": 0.4, "unenhanced_sommerfeld_coefficient_mJ_per_K2_per_mol_of_atoms": 0.94, "density_g_per_cm3": 5.79, "volume_Å3_per_atom": 24.27, "magnetic_order": "none", "dimensions_of_bonding": 3, "is_polar": false, "nearest_neighbours_Å": {"Mg–In": 3.15}, "neighbours": {"Mg": "10 In (2 at 3.15, 2 at 3.16 and 6 at 3.24 Å) and 2 Mg at 3.53 Å [anticuboctahedron]", "In1": "6 Mg (2 at 3.15 and 4 at 3.24 Å) and 6 In (2 at 3.19, 2 at 3.21 and 2 at 3.53 Å) [anticuboctahedron]", "In2": "4 Mg (2 at 3.16 and 2 at 3.24 Å) and 8 In (2 at 3.21, 4 at 3.23 and 2 at 3.53 Å) [anticuboctahedron]"}, "lowest_mixture_of_other_formulas": [{"formula": "Mg2In5", "space_group": "P4/mbm", "share_of_atoms": 0.667, "formation_energy_eV_per_atom": -0.096, "structure_is_by_analogy": true}, {"formula": "Mg3In4", "space_group": "Cmmm", "share_of_atoms": 0.333, "formation_energy_eV_per_atom": -0.123, "structure_is_by_analogy": true}], "energy_above_that_mixture_meV_per_atom": 49}, "notes_on_the_results": {"notes": ["Another structure of this formula, one built by analogy with a form of MgAl₂, in space group I4_1/amd, lies 31 meV per atom below the crystal. That structure has a formation energy of −0.086 eV per atom and 24.0 Å³ per atom, and is listed with 12 atoms in its primitive cell. On its own mesh of k-points, that structure's gap is zero in r²SCAN.", "No moments survive from a start with parallel spins."]}, "run_times": {"relaxation_and_ground_state": ["The learned potential PET-MAD, first guess at the structure, which DFT may not use (6 atoms): 14 s on 4 vCPUs (AMD EPYC).", "r²SCAN single point, 4 runs (6 atoms): from 6 s (240 k-points, light settings) to 22 s (240 k-points, spin-polarised, light settings) on 4 vCPUs (Intel Xeon), summing to 56 s.", "r²SCAN relaxation (6 atoms, 288 k-points, 9 steps): 14 s on 4 vCPUs (AMD EPYC).", "r²SCAN relaxation (6 atoms, 630 k-points, 7 steps): 9 s on 16 vCPUs (AMD EPYC).", "r²SCAN single point with band energies (6 atoms, 336 k-points, bands at 291 k-points): 6 s on 16 vCPUs (AMD EPYC).", "Together these used 9.6 vCPU-minutes."]}}